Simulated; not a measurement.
{"material": "ZrO2 with Ba on 6.25% of the cation sites and compensating vacancies on 3.12% of the O sites, as a (001) film at -2% biaxial strain", "wanted": "its permittivity, stiffness and piezoelectric constants", "series": ["ZrO2 with n Ba on cation sites and n anion vacancies, in a cell of 32 formula units, as a (001) film at -2% strain: the number n changes", "Fluorite oxides with 2 Ba on cation sites and 2 anion vacancies, in a cell of 32 formula units, as a (001) film at -2% strain: the host changes", "ZrO2 with 2 X on cation sites and 2 anion vacancies, in a cell of 32 formula units, as a (001) film at -2% strain: the element X changes", "ZrO2 with 2 Ba on cation sites and 2 anion vacancies, in a cell of 32 formula units, as a (001) film: the strain changes"], "method": "Plane-wave PAW DFT in our DFT code, at 0 K, in a neutral periodic cell of 32 formula units, Zr30Ba2O62, with a smooth cutoff centred at 570 eV (510 in HSE06). Structures were searched with the learned potential PET-MAD, and relaxed on the forces of r²SCAN+rVV10. The cations are in one fixed quasi-random arrangement. Vacancies and guest anions are on the lowest sites that a search of each stress-free phase found. The search for the tetragonal phase leans against forms in which Hf and Zr lose their eighth bond, so such a form can lie lower. The film is a bulk cell with no surfaces, whose plane is held at this strain from the same composition's stress-free polar phase (positive is tensile). It can stretch and shear out of that plane. The other phases are clamped to that plane, each in the lowest of the orientations that fit it best. One that wasn't found may last in an orientation that fits less well. Values in r²SCAN, PBEsol and LDA are each relaxed again in that functional, on its own lattice. Gaps are between the last filled and the first empty level on four k-points that include Γ, after a search for lower electronic states, and HSE06's are on the r²SCAN+rVV10 structures. Optical permittivities and Born charges are by perturbation theory, on k-points that our DFT code refines. The ions' harmonic response, the stiffness and the Berry phases are by finite differences on the k-point (¼, ¼, ¼).", "definitions": "Permittivities are relative and at fixed strain, stiffnesses are at fixed field, and piezoelectric constants are the proper ones. All are those of one domain, with no part from moving walls, hopping defects or a change of phase. Axes 1, 2 and 3 are x, y and z, which lie along or near each cell's a, b and c. In the polar phase a is the long axis, and c points along the polarisation as counted from the fluorite structure. The tetragonal phase has a cell like the fluorite's, and its fourfold axis is that of its largest shift, which is usually a. d33f is along the normal of the film, with the plane across it clamped. A mean is a third of the trace. Stiffnesses are the slopes of the stress in the strained state, and C13 is that of σ3. The effective polar frequency is that at which one vibration with all the Born charges' strength would give the ions' part of the permittivity. The shifts are means along axis 3, for a field or a strain along it, and linearity is tested only there. Coordinations are Hoppe's effective ones.", "known_errors": ["Mean errors of r²SCAN+rVV10 against measurements at room temperature, with marks that were set beforehand: monoclinic and polar fluorites' static permittivity, 17% on 4 values (mark 25%); bulk yttria-stabilised zirconia's static permittivity, 21% on 4 values (mark 20%) and 44% on 1 change with doping, which misses; doped tetragonal and cubic films' static permittivity, 41% on 6 values (mark 25%), which misses; yttria-stabilised zirconia's optical permittivity, 9% on 1 value (mark 10%).", "For HfO2 and its alloys alone, the sizes were off by these amounts: static permittivity −31 to +145% (8 values).", "For ZrO2 and its alloys alone, the sizes were off by these amounts: static permittivity −11 to +27% (6 values); optical permittivity +9% (1 value).", "Laboratories differ by up to about half on these permittivities. Stiffnesses, piezoelectric constants, strained films and uncompensated vacancies weren't checked against measurements.", "Against denser k-meshes, in one or two doped cells, the semilocal permittivities, stiffnesses and e33 moved by 0.2% at most, and the shears' e by under 2%, but the one k-point splits tetragonal HfO2's two equal principal values by up to 6%.", "In 16 polar cells VASP, along our DFT code's patterns of shifts, differed on average by 2.9% in the ions' part of ε33, 3.7% in e33 and 0.6% in C33.", "In 3 doped hafnias, the standard deviation between two or three quasi-random arrangements was 0 to 2% in the monoclinic phase's mean static permittivity, 1 to 5% in the polar one's, 18 to 39% in the tetragonal one's and 7 to 43% in e33.", "In 5 doped zirconias, the standard deviation between two or three quasi-random arrangements was 0 to 1% in the monoclinic phase's mean static permittivity, 1 to 10% in the polar one's, 2 to 7% in the tetragonal one's and 3 to 32% in e33."], "doubts": ["Some of these results are doubtful; see the notes after them."], "phases": {"polar orthorhombic (Pca2₁)": {"mean_static_permittivity": {"r²SCAN+rVV10": 24.1, "r²SCAN": 24.7, "PBEsol": 25.4, "LDA": 24.0}, "static_permittivity_normal_to_the_film": {"r²SCAN+rVV10": 28.4, "r²SCAN": 29.0, "PBEsol": 29.3, "LDA": 28.0}, "static_permittivity_11_22_33": {"r²SCAN+rVV10": [20.7, 23.1, 28.4], "r²SCAN": [21.4, 23.9, 29.0], "PBEsol": [21.9, 24.9, 29.3], "LDA": [20.5, 23.4, 28.0]}, "mean_optical_permittivity": {"r²SCAN+rVV10": 5.01, "r²SCAN": 4.98, "PBEsol": 5.46, "LDA": 5.45}, "e33_C_per_m2": {"r²SCAN+rVV10": -1.09, "r²SCAN": -0.87, "PBEsol": -1.09, "LDA": -1.48}, "e31_C_per_m2": {"r²SCAN+rVV10": -0.9, "r²SCAN": -1.0, "PBEsol": -0.82, "LDA": -0.64}, "e32_C_per_m2": {"r²SCAN+rVV10": -2.29, "r²SCAN": -2.24, "PBEsol": -2.22, "LDA": -2.26}, "e15_C_per_m2": {"r²SCAN+rVV10": -0.11, "r²SCAN": -0.15, "PBEsol": -0.1, "LDA": -0.02}, "e24_C_per_m2": {"r²SCAN+rVV10": 0.61, "r²SCAN": 0.62, "PBEsol": 0.65, "LDA": 0.64}, "d33f_pm_per_V": {"r²SCAN+rVV10": -3.28, "r²SCAN": -2.6, "PBEsol": -3.37, "LDA": -4.37}, "C11_C22_C33_GPa": {"r²SCAN+rVV10": [392, 312, 344], "r²SCAN": [381, 315, 348], "PBEsol": [376, 303, 335], "LDA": [401, 315, 346]}, "C23_C13_C12_GPa": {"r²SCAN+rVV10": [121, 122, 166], "r²SCAN": [121, 117, 158], "PBEsol": [117, 121, 162], "LDA": [121, 135, 178]}, "C44_C55_C66_GPa": {"r²SCAN+rVV10": [85, 86, 117], "r²SCAN": [84, 81, 112], "PBEsol": [80, 80, 109], "LDA": [85, 87, 116]}, "gap_eV": {"r²SCAN+rVV10": 4.15, "r²SCAN": 4.19, "PBEsol": 3.65, "LDA": 3.64, "HSE06": 5.24}, "lattice_constants_A": {"r²SCAN+rVV10": [5.209, 4.955, 5.212], "r²SCAN": [5.224, 4.971, 5.226], "PBEsol": [5.193, 4.948, 5.202], "LDA": [5.149, 4.911, 5.161]}, "what_explains_them_in_r²SCAN+rVV10": {"angles_deg": [90.2, 90.0, 90.0], "volume_per_cation_site_A3": 33.63, "density_g_per_cm3": 6.177, "by_element": {"Ba": {"coordination": 6.7, "bond_A": 2.597, "bader_charge_e": 1.53, "mean_born_charge_e": 2.87, "shift_against_O_pm_per_MV_per_cm": 0.78, "shift_against_O_pm_per_percent_of_strain": -1.54}, "Zr": {"coordination": 6.5, "bond_A": 2.126, "bader_charge_e": 2.67, "mean_born_charge_e": 5.33, "shift_against_O_pm_per_MV_per_cm": 1.01, "shift_against_O_pm_per_percent_of_strain": -0.91}, "O": {"coordination": 3.2, "bond_A": 2.126, "bader_charge_e": -1.34, "mean_born_charge_e": -2.67}}, "mean_stress_in_the_plane_GPa": -8.2, "anions'_mean_polar_shift_A": 0.319, "vacancies'_and_guest_anions'_sites": [{"what": "anion vacancy", "bonded_sites": ["Ba", "Zr", "Zr"], "nearest_dopant_A": 2.0, "nearest_vacancy_A": 6.9}, {"what": "anion vacancy", "bonded_sites": ["Ba", "Zr", "Zr"], "nearest_dopant_A": 2.0, "nearest_vacancy_A": 6.9}], "effective_polar_frequency_per_cm": 309, "ions'_part_of_the_permittivity_33": {"linear": 23.5, "between fields of ±1 MV/cm": 23.5}, "with_the_ions_clamped": {"e33_C_per_m2": 0.57, "C33_GPa": 401}, "ions'_part_of_e33_C_per_m2": {"linear": -1.67, "between strains of ±0.5%": -1.66}}}, "tetragonal (P4₂/nmc)": {"orientation": "It has its fourfold axis along the film's normal.", "mean_static_permittivity": {"r²SCAN+rVV10": 35.2, "r²SCAN": 36.3, "PBEsol": 38.2, "LDA": 35.4}, "static_permittivity_normal_to_the_film": {"r²SCAN+rVV10": 25.1, "r²SCAN": 25.9, "PBEsol": 27.3, "LDA": 27.2}, "static_permittivity's_principal_values": {"r²SCAN+rVV10": [25.0, 36.6, 44.0], "r²SCAN": [25.9, 36.1, 46.7], "PBEsol": [26.9, 41.0, 46.7], "LDA": [27.1, 35.8, 43.3]}, "mean_optical_permittivity": {"r²SCAN+rVV10": 4.99, "r²SCAN": 4.95, "PBEsol": 5.45, "LDA": 5.49}, "gap_eV": {"r²SCAN+rVV10": 4.2, "r²SCAN": 4.24, "PBEsol": 3.71, "LDA": 3.64, "HSE06": 5.33}, "lattice_constants_A": {"r²SCAN+rVV10": [5.209, 4.955, 5.279], "r²SCAN": [5.224, 4.971, 5.307], "PBEsol": [5.193, 4.948, 5.259], "LDA": [5.149, 4.911, 5.18]}, "share_of_Hf_and_Zr_with_eight_bonds_of_those_that_vacancies_allow": {"r²SCAN+rVV10": 0.49, "r²SCAN": 0.4, "PBEsol": 0.49, "LDA": 0.62}, "what_explains_them_in_r²SCAN+rVV10": {"angles_deg": [90.3, 90.8, 90.0], "volume_per_cation_site_A3": 34.06, "density_g_per_cm3": 6.099, "by_element": {"Ba": {"coordination": 8.3, "bond_A": 2.65, "bader_charge_e": 1.55, "mean_born_charge_e": 2.79, "shift_against_O_pm_per_MV_per_cm": 0.63}, "Zr": {"coordination": 6.5, "bond_A": 2.134, "bader_charge_e": 2.68, "mean_born_charge_e": 5.4, "shift_against_O_pm_per_MV_per_cm": 0.8}, "O": {"coordination": 3.2, "bond_A": 2.139, "bader_charge_e": -1.35, "mean_born_charge_e": -2.7}}, "mean_stress_in_the_plane_GPa": -5.0, "anions'_mean_tetragonal_shift_along_a_b_c_A": [0.1, 0.0, 0.23], "vacancies'_and_guest_anions'_sites": [{"what": "anion vacancy", "bonded_sites": ["Ba", "Zr", "Zr", "Zr"], "nearest_dopant_A": 2.1, "nearest_vacancy_A": 5.6}, {"what": "anion vacancy", "bonded_sites": ["Zr", "Zr", "Zr", "Zr"], "nearest_dopant_A": 4.2, "nearest_vacancy_A": 5.6}], "effective_polar_frequency_per_cm": 245, "ions'_part_of_the_permittivity_33": {"linear": 20.2, "between fields of ±1 MV/cm": 20.3}}}, "monoclinic (P2₁/c)": {"orientation": "It has its long axis (when stress-free) along the film's normal and its twofold axis in the film's plane.", "mean_static_permittivity": {"r²SCAN+rVV10": 19.4, "r²SCAN": 19.8, "PBEsol": 20.3, "LDA": 19.1}, "static_permittivity_normal_to_the_film": {"r²SCAN+rVV10": 17.4, "r²SCAN": 17.6, "PBEsol": 17.7, "LDA": 16.8}, "static_permittivity's_principal_values": {"r²SCAN+rVV10": [16.7, 20.5, 21.1], "r²SCAN": [16.9, 21.1, 21.4], "PBEsol": [17.2, 21.5, 22.0], "LDA": [16.4, 20.0, 20.9]}, "mean_optical_permittivity": {"r²SCAN+rVV10": 4.89, "r²SCAN": 4.85, "PBEsol": 5.31, "LDA": 5.31}, "gap_eV": {"r²SCAN+rVV10": 4.24, "r²SCAN": 4.25, "PBEsol": 3.71, "LDA": 3.7, "HSE06": 5.32}, "lattice_constants_A": {"r²SCAN+rVV10": [5.209, 4.955, 5.373], "r²SCAN": [5.224, 4.971, 5.407], "PBEsol": [5.193, 4.948, 5.381], "LDA": [5.149, 4.911, 5.328]}, "what_explains_them_in_r²SCAN+rVV10": {"angles_deg": [97.1, 90.0, 90.0], "volume_per_cation_site_A3": 34.4, "density_g_per_cm3": 6.039, "by_element": {"Ba": {"coordination": 5.9, "bond_A": 2.571, "bader_charge_e": 1.53, "mean_born_charge_e": 2.9, "shift_against_O_pm_per_MV_per_cm": 0.7}, "Zr": {"coordination": 6.4, "bond_A": 2.121, "bader_charge_e": 2.66, "mean_born_charge_e": 5.28, "shift_against_O_pm_per_MV_per_cm": 0.52}, "O": {"coordination": 3.2, "bond_A": 2.122, "bader_charge_e": -1.34, "mean_born_charge_e": -2.65}}, "mean_stress_in_the_plane_GPa": -8.1, "vacancies'_and_guest_anions'_sites": [{"what": "anion vacancy", "bonded_sites": ["Ba", "Zr", "Zr"], "nearest_dopant_A": 2.0, "nearest_vacancy_A": 7.4}, {"what": "anion vacancy", "bonded_sites": ["Ba", "Zr", "Zr"], "nearest_dopant_A": 2.0, "nearest_vacancy_A": 7.4}], "effective_polar_frequency_per_cm": 350, "ions'_part_of_the_permittivity_33": {"linear": 12.7, "between fields of ±1 MV/cm": 12.8}}}}, "changes": {"from": "ZrO2 with Ba on 6.25% of the cation sites and compensating vacancies on 3.12% of the O sites, as a (001) film at 0% biaxial strain", "the polar phase's static permittivity normal to the film": {"r²SCAN+rVV10": -0.7, "r²SCAN": -1.5, "PBEsol": -1.0, "LDA": -0.3, "methods_agree_on_the_sign": "too close to tell"}, "the polar phase's e33, in C/m²": {"r²SCAN+rVV10": 0.62, "r²SCAN": 0.68, "PBEsol": 0.58, "LDA": 0.47, "methods_agree_on_the_sign": "yes"}, "the polar phase's d33 with its plane clamped, in pm/V": {"r²SCAN+rVV10": 2.15, "r²SCAN": 2.34, "PBEsol": 2.11, "LDA": 1.81, "methods_agree_on_the_sign": "yes"}, "the tetragonal phase's static permittivity normal to the film, with its fourfold axis along the film's normal": {"methods_agree_on_the_sign": "yes", "note": "In at least one method the other case's tetragonal cell is far from its pure phase."}, "the monoclinic phase's static permittivity normal to the film, with its long axis (when stress-free) along the film's normal and its twofold axis in the film's plane": {"r²SCAN+rVV10": -0.1, "r²SCAN": -0.5, "PBEsol": -0.4, "LDA": -0.1, "methods_agree_on_the_sign": "too close to tell"}}, "r²SCAN+rVV10_structure_of_the_polar_phase": {"cell_A": [[10.418, 0.0, 0.0], [0.0, 9.909, 0.0], [-0.007, -0.038, 10.425]], "fractional_positions": {"Ba": "0.0061 0.0380 0.0045; 0.7432 0.5367 0.7558", "Zr": "0.9800 0.9860 0.5067; 0.0199 0.7550 0.7541; 0.0187 0.7551 0.2500; 0.9878 0.4776 0.9986; 0.9818 0.4876 0.4991; 0.0107 0.2601 0.7390; 0.0123 0.2640 0.2691; 0.7659 0.9769 0.7439; 0.7654 0.9903 0.2542; 0.7451 0.7666 0.0193; 0.7326 0.7595 0.4891; 0.7682 0.4872 0.2526; 0.7309 0.2545 0.0025; 0.7307 0.2568 0.5022; 0.4853 0.9841 0.9958; 0.4804 0.9890 0.4970; 0.4966 0.7641 0.7389; 0.5136 0.7562 0.2460; 0.4921 0.4885 0.0039; 0.4845 0.4835 0.5008; 0.5203 0.2528 0.7487; 0.5159 0.2562 0.2504; 0.2582 0.9872 0.7523; 0.2646 0.9848 0.2528; 0.2346 0.7539 0.0002; 0.2288 0.7553 0.4986; 0.2680 0.4868 0.7452; 0.2666 0.4876 0.2458; 0.2555 0.2631 0.9868; 0.2358 0.2551 0.4962", "O": "0.8587 0.8346 0.8682; 0.8742 0.8309 0.6238; 0.8726 0.8506 0.3768; 0.8781 0.8437 0.1359; 0.9626 0.5800 0.8250; 0.8118 0.5806 0.5160; 0.9430 0.5743 0.2992; 0.8126 0.5766 0.0477; 0.8897 0.3123 0.8899; 0.8790 0.3513 0.6217; 0.8677 0.3469 0.3785; 0.8836 0.3438 0.1319; 0.9399 0.0695 0.7525; 0.8024 0.0710 0.5447; 0.9396 0.0822 0.3028; 0.7904 0.0857 0.0786; 0.6167 0.8607 0.8736; 0.6236 0.8903 0.6252; 0.6144 0.8917 0.3744; 0.6276 0.8981 0.1278; 0.5721 0.6531 0.5747; 0.6873 0.6659 0.2994; 0.5708 0.6597 0.0642; 0.6125 0.3751 0.8847; 0.6207 0.3835 0.6191; 0.6200 0.3957 0.3746; 0.6335 0.3922 0.1292; 0.6812 0.1401 0.8239; 0.5641 0.1511 0.5717; 0.6799 0.1600 0.3198; 0.5479 0.1589 0.0680; 0.3664 0.8533 0.8728; 0.3728 0.8551 0.6208; 0.3671 0.8469 0.3735; 0.3850 0.8534 0.1204; 0.4652 0.5853 0.8173; 0.3225 0.5899 0.5707; 0.4348 0.5826 0.3132; 0.3188 0.5819 0.0662; 0.3752 0.3583 0.8684; 0.3801 0.3473 0.6226; 0.3680 0.3514 0.3718; 0.3848 0.3523 0.1232; 0.4262 0.0883 0.8219; 0.3101 0.0859 0.5692; 0.4317 0.0863 0.3205; 0.2916 0.0814 0.0636; 0.1249 0.8820 0.8714; 0.1271 0.8941 0.6244; 0.1177 0.8943 0.3792; 0.1419 0.8749 0.1358; 0.2033 0.6597 0.8122; 0.0666 0.6547 0.5705; 0.1869 0.6548 0.3235; 0.0756 0.6414 0.0748; 0.1312 0.3940 0.8749; 0.1338 0.3910 0.6254; 0.1221 0.3992 0.3757; 0.1297 0.3521 0.1190; 0.1732 0.1539 0.8258; 0.0597 0.1683 0.5415; 0.1842 0.1591 0.3100"}}, "notes_on_the_results": {"doubts": ["The methods disagree widely on the polar phase's e33, in C/m²: from -1.48 to -0.87.", "In every method the tetragonal cell has distorted with the cell's own period, and only 40 to 62% of the Hf and Zr that could have eight bonds keep them. That can halve its permittivity."]}, "run_times": ["one phase's search with PET-MAD, and its r²SCAN+rVV10 relaxations in our DFT code, 3 runs (94 atoms): 1,095 to 1,394 s each on 4 vCPUs (AMD EPYC).", "one phase's search with PET-MAD, and its r²SCAN+rVV10 relaxations in our DFT code, 3 runs (94 atoms): 1,840 to 4,560 s each on 8 vCPUs (AMD EPYC).", "one phase's r²SCAN+rVV10 relaxations in our DFT code as a clamped film, with starts and steps from PET-MAD, 3 runs (94 atoms): 182 to 619 s each on 8 vCPUs (AMD EPYC).", "r²SCAN+rVV10 relaxations and responses to fields and strains, for 3 phases, in our DFT code (94 atoms): 6,872 s on 16 vCPUs (Intel Xeon).", "the phases relaxed again in r²SCAN, in our DFT code, with steps from PET-MAD (94 atoms): 200 s on 8 vCPUs (AMD EPYC).", "r²SCAN relaxations and responses to fields and strains, for 3 phases, in our DFT code (94 atoms): 1,411 s on 16 vCPUs (Intel Xeon).", "the phases relaxed again in PBEsol, in our DFT code, with steps from PET-MAD (94 atoms): 642 s on 8 vCPUs (Intel Xeon).", "PBEsol relaxations and responses to fields and strains, for 3 phases, in our DFT code (94 atoms): 1,166 s on 16 vCPUs (Intel Xeon 6975P-C).", "the phases relaxed again in LDA, in our DFT code, with steps from PET-MAD (94 atoms): 348 s on 8 vCPUs (Intel Xeon).", "LDA relaxations and responses to fields and strains, for 3 phases, in our DFT code (94 atoms): 2,832 s on 16 vCPUs (Intel Xeon).", "HSE06 single points in our DFT code, with a search for lower electronic states (94 atoms): 23 s on one H100."]}